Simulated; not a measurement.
{"formula": "C10H20O2Si", "space_group": "P-1", "property": "electric field gradients and quadrupole couplings", "method": {"name": "r²SCAN+rVV10", "program": "dft", "known_error": "In our tests on 74 crystals, 83 quadrupole couplings of various elements lay typically 10% from the measured ones, and within 25% four times in five, though small ones can be far off."}, "notes": ["The gradients are for atoms at rest. Vzz is the tensor's principal value of largest size. A coupling is the size of eQVzz/h, for the isotope's tabulated quadrupole moment Q (Stone, IAEA, INDC(NDS)-0833, 2021). A site's number counts its element's sites in the structure's order.", "Our tests had no ²H. Where water or a CH₃, NH₃ or NH₄ group turns, a measured coupling is an average, and can be far smaller.", "The remaining notes are on the crystal's structure and ground state.", "In a crystal of molecules, the gap in r²SCAN+rVV10 was typically 35 to 45% narrower than by G₀W₀ in our tests."], "caution": "Some of these results are doubtful; see the notes after them.", "values": {"sites": {"H1": {"Vzz_1e21_V_per_m2": 2.8, "asymmetry": 0.01, "isotope": "2H", "quadrupole_coupling_size_MHz": 0.193, "highest_NQR_line_MHz": 0.146}, "H2": {"Vzz_1e21_V_per_m2": 2.74, "asymmetry": 0.03, "isotope": "2H", "quadrupole_coupling_size_MHz": 0.19, "highest_NQR_line_MHz": 0.144}, "H3": {"Vzz_1e21_V_per_m2": 2.78, "asymmetry": 0.02, "isotope": "2H", "quadrupole_coupling_size_MHz": 0.192, "highest_NQR_line_MHz": 0.145}, "H4": {"Vzz_1e21_V_per_m2": 2.72, "asymmetry": 0.01, "isotope": "2H", "quadrupole_coupling_size_MHz": 0.188, "highest_NQR_line_MHz": 0.141}, "H5": {"Vzz_1e21_V_per_m2": 3.26, "asymmetry": 0.08, "isotope": "2H", "quadrupole_coupling_size_MHz": 0.225, "highest_NQR_line_MHz": 0.174}, "H6": {"Vzz_1e21_V_per_m2": 2.78, "asymmetry": 0.02, "isotope": "2H", "quadrupole_coupling_size_MHz": 0.192, "highest_NQR_line_MHz": 0.145}, "H7": {"Vzz_1e21_V_per_m2": 2.79, "asymmetry": 0.01, "isotope": "2H", "quadrupole_coupling_size_MHz": 0.193, "highest_NQR_line_MHz": 0.145}, "H8": {"Vzz_1e21_V_per_m2": 2.71, "asymmetry": 0.04, "isotope": "2H", "quadrupole_coupling_size_MHz": 0.188, "highest_NQR_line_MHz": 0.142}, "H9": {"Vzz_1e21_V_per_m2": 2.74, "asymmetry": 0.01, "isotope": "2H", "quadrupole_coupling_size_MHz": 0.189, "highest_NQR_line_MHz": 0.142}, "H10": {"Vzz_1e21_V_per_m2": 2.79, "asymmetry": 0.02, "isotope": "2H", "quadrupole_coupling_size_MHz": 0.193, "highest_NQR_line_MHz": 0.145}, "H11": {"Vzz_1e21_V_per_m2": 2.68, "asymmetry": 0.02, "isotope": "2H", "quadrupole_coupling_size_MHz": 0.185, "highest_NQR_line_MHz": 0.14}, "H12": {"Vzz_1e21_V_per_m2": 2.74, "asymmetry": 0.03, "isotope": "2H", "quadrupole_coupling_size_MHz": 0.189, "highest_NQR_line_MHz": 0.143}, "H13": {"Vzz_1e21_V_per_m2": 2.76, "asymmetry": 0.01, "isotope": "2H", "quadrupole_coupling_size_MHz": 0.191, "highest_NQR_line_MHz": 0.143}, "H14": {"Vzz_1e21_V_per_m2": 2.82, "asymmetry": 0.01, "isotope": "2H", "quadrupole_coupling_size_MHz": 0.195, "highest_NQR_line_MHz": 0.147}, "H15": {"Vzz_1e21_V_per_m2": 2.79, "asymmetry": 0.02, "isotope": "2H", "quadrupole_coupling_size_MHz": 0.193, "highest_NQR_line_MHz": 0.146}, "H16": {"Vzz_1e21_V_per_m2": 3.28, "asymmetry": 0.06, "isotope": "2H", "quadrupole_coupling_size_MHz": 0.227, "highest_NQR_line_MHz": 0.173}, "H17": {"Vzz_1e21_V_per_m2": 2.79, "asymmetry": 0.01, "isotope": "2H", "quadrupole_coupling_size_MHz": 0.193, "highest_NQR_line_MHz": 0.145}, "H18": {"Vzz_1e21_V_per_m2": 2.71, "asymmetry": 0.03, "isotope": "2H", "quadrupole_coupling_size_MHz": 0.187, "highest_NQR_line_MHz": 0.142}, "H19": {"Vzz_1e21_V_per_m2": 2.79, "asymmetry": 0.01, "isotope": "2H", "quadrupole_coupling_size_MHz": 0.193, "highest_NQR_line_MHz": 0.145}, "H20": {"Vzz_1e21_V_per_m2": 2.82, "asymmetry": 0.0, "isotope": "2H", "quadrupole_coupling_size_MHz": 0.195, "highest_NQR_line_MHz": 0.147}, "Si": {"Vzz_1e21_V_per_m2": -4.76, "asymmetry": 0.72}, "C1": {"Vzz_1e21_V_per_m2": 0.78, "asymmetry": 0.63}, "C2": {"Vzz_1e21_V_per_m2": -1.66, "asymmetry": 0.3}, "C3": {"Vzz_1e21_V_per_m2": 0.78, "asymmetry": 0.51}, "C4": {"Vzz_1e21_V_per_m2": 0.8, "asymmetry": 0.49}, "C5": {"Vzz_1e21_V_per_m2": 0.68, "asymmetry": 0.81}, "C6": {"Vzz_1e21_V_per_m2": 0.79, "asymmetry": 0.44}, "C7": {"Vzz_1e21_V_per_m2": 0.71, "asymmetry": 0.62}, "C8": {"Vzz_1e21_V_per_m2": -1.73, "asymmetry": 0.31}, "C9": {"Vzz_1e21_V_per_m2": 0.78, "asymmetry": 0.56}, "C10": {"Vzz_1e21_V_per_m2": 0.51, "asymmetry": 0.95}, "O1": {"Vzz_1e21_V_per_m2": 10.5, "asymmetry": 0.71, "Vzz_axis": "at 16° to the line to its nearest atom, an H", "isotope": "17O", "quadrupole_coupling_size_MHz": 6.52, "highest_NQR_line_MHz": 1.81}, "O2": {"Vzz_1e21_V_per_m2": 10.5, "asymmetry": 0.57, "Vzz_axis": "at 17° to the line to its nearest atom, an H", "isotope": "17O", "quadrupole_coupling_size_MHz": 6.5, "highest_NQR_line_MHz": 1.84}}}, "structure": {"cell": {"a": 5.038, "b": 9.949, "c": 11.018, "alpha": 107.26, "beta": 97.96, "gamma": 97.78}, "sites": [["H", "2i", 0.0598, 0.0232, 0.3517], ["H", "2i", 0.0592, 0.3978, 0.6083], ["H", "2i", 0.1041, 0.8456, 0.4511], ["H", "2i", 0.0964, 0.8974, 0.972], ["H", "2i", 0.1987, 0.4663, 0.9416], ["H", "2i", 0.2095, -0.0172, 0.2138], ["H", "2i", 0.2318, 0.2703, 0.3896], ["H", "2i", 0.1913, 0.7033, 0.7155], ["H", "2i", 0.25, 0.0991, 0.8954], ["H", "2i", 0.2214, 0.5734, 0.4878], ["H", "2i", 0.208, 0.7294, 0.2037], ["H", "2i", 0.3622, 0.2214, 0.2462], ["H", "2i", 0.3173, 0.1986, 0.5691], ["H", "2i", 0.3506, 0.8273, 0.5714], ["H", "2i", 0.3703, -0.0166, 0.7693], ["H", "2i", 0.4401, 0.3883, 0.0681], ["H", "2i", 0.4129, 0.8634, 0.9316], ["H", "2i", 0.4775, 0.5297, 0.3239], ["H", "2i", 0.4634, 0.3123, 0.8044], ["H", "2i", 0.5117, 0.9262, 0.3832], ["Si", "2i", 0.0683, 0.4147, 0.1625], ["C", "2i", 0.0714, 0.047, 0.2617], ["C", "2i", 0.0537, 0.7381, 0.7831], ["C", "2i", 0.1771, 0.2085, 0.2866], ["C", "2i", 0.1642, 0.625, 0.4157], ["C", "2i", 0.2099, 0.9903, 0.8271], ["C", "2i", 0.2085, 0.8738, 0.892], ["C", "2i", 0.2701, 0.789, 0.4675], ["C", "2i", 0.2915, 0.5676, 0.2943], ["C", "2i", 0.3825, 0.7016, 0.2566], ["C", "2i", 0.4848, 0.8175, 0.3881], ["O", "2i", 0.211, 0.54, 0.8985], ["O", "2i", 0.2398, 0.364, 0.0434]], "relaxed_in": "r²SCAN+rVV10", "starting_structure": "a measured one from the Crystallography Open Database"}, "ground_state": {"method": "r²SCAN+rVV10", "program": "dft", "energy_above_hull_meV_per_atom": 123, "magnetic_order": "none"}, "notes_on_the_results": {"notes": ["By Löwdin's projections, O1's p orbital along the axis of Vzz holds 1.51 electrons, and the two across it 1.81 each on average; O2's p orbital along the axis of Vzz holds 1.51 electrons, and the two across it 1.81 each on average. These counts move charge from anions to cations, so they compare only between sites with like neighbours, and to about 0.03 electron. In our tests such counts followed large changes of a gradient, but not always those of about 10%.", "Where the asymmetry is near 1, Vzz's sign and axis say little.", "The remaining notes are on the crystal's structure and ground state.", "Its volume ends 11% smaller and its cell's c ends 7% shorter than in the measured structure from which it began. The calculation leaves out thermal and zero-point expansion."]}, "run_times": {"this_property": ["r²SCAN+rVV10 single point with electric field gradients (66 atoms, 84 k-points): 24 s on 16 vCPUs (AMD EPYC).", "r²SCAN+rVV10 single point (66 atoms, 84 k-points): 34 s on 16 vCPUs (AMD EPYC).", "Together these used 15 vCPU-minutes."]}}